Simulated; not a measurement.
{"formula": "Y8MgC4", "space_group": "C2/m", "property": "plasma frequency and Fermi velocity", "method": {"name": "r²SCAN", "program": "The DFT code and BoltzTraP2 26.3.1", "known_error": "In our tests on 28 metals, its plasma frequencies missed the measured ones by 13% in the median and were mostly too high, most of all in the magnets Fe and FeSn, at 1.7 and 2.6 times the measured."}, "notes": ["BoltzTraP2 interpolated the bands from 574 irreducible k-points. The sums over the Fermi surface are at 300 K, without spin–orbit coupling. The plasma frequency is Drude's, unscreened. All electrons are taken to have one mean free path λ, which isn't calculated. Correlations that make electrons heavier are left out.", "These are the figures of the magnetic order that is given, and can change much with that order.", "The remaining notes are on the crystal's structure and ground state.", "r²SCAN can give a metal moments that are too large, or that the real one lacks, and can choose the wrong order."], "caution": "The crystal's structure or ground state is in some doubt; see the notes after the results.", "structure": {"cell": {"a": 17.843, "b": 3.632, "c": 12.295, "beta": 132.29}, "sites": [["Y", "4i", 0.0421, 0, 0.7246], ["Y", "4i", 0.299, 0, 0.9405], ["Y", "4i", 0.3388, 0, 0.6578], ["Y", "4i", 0.3573, 0, 0.4002], ["Mg", "2a", 0, 0, 0], ["C", "4i", 0.1499, 0, 0.4687], ["C", "4i", 0.331, 0, 0.1705]], "relaxed_in": "r²SCAN", "starting_structure": "a calculated one from the Alexandria database"}, "values": {"plasma_frequency_eV": 1.59, "rms_fermi_velocity_1e5_m_per_s": 2.11, "resistivity_times_mean_free_path_1e-16_ohm_m2": 45.4, "lowest_plasma_frequency_eV": 0.94, "highest_plasma_frequency_eV": 2.32, "resistivity_times_mean_free_path_along_best_axis_1e-16_ohm_m2": 23.3, "resistivity_times_mean_free_path_along_worst_axis_1e-16_ohm_m2": 106, "spin_polarisation_of_current_percent": 5}, "ground_state": {"method": "r²SCAN", "program": "dft", "energy_above_hull_meV_per_atom": 52, "magnetic_order": "ferromagnetic", "kind_of_order_is_decided_in_this_method": false}, "notes_on_the_results": {"notes": ["The plasma frequency is 2.32 eV along b, 1.15 along a and 0.94 normal to the ab plane, with a root mean square of 1.59.", "The resistivity times λ is 23.3 × 10⁻¹⁶ Ω m² along b, 72.7 at 3° from a and 106 at 3° from the normal to the ab plane, with a harmonic mean of 45.4.", "The mean plasma frequency is 1.15 eV for the majority spin and 1.09 eV for the minority spin, which add in squares. In these sums the two spins have 0.25 and 0.24 states per eV and atom, with root-mean-square velocities of 2.15 and 2.07 × 10⁵ m/s. With one relaxation time, the current's spin polarisation is 5%, in favour of the majority spin.", "The remaining notes are on the crystal's structure and ground state.", "The magnetic order is undecided, since a rougher run with opposed spins, which are slight within the atomic spheres, ended near or below parallel spins and wasn't followed up."]}, "run_times": {"this_property": ["r²SCAN single point with band energies, 5 runs (13 atoms, 320 k-points, spin-polarised): from 60 s (bands at 88 k-points) to 75 s (bands at 574 k-points) on 16 vCPUs, summing to 5.6 min.", "BoltzTraP2, band interpolation and Boltzmann transport, 3 runs (13 atoms): from 5 s (16 bands, 88 irreducible k-points) to 6 s (17 bands, 574 irreducible k-points) on 4 vCPUs (AMD EPYC), summing to 16 s.", "Together these used 91 vCPU-minutes."]}}